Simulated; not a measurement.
{"material": "KNbO₃/SrHfO₃ on KNbO₃(001)", "family": "junctions of perovskite oxides", "design": {"substrate": "KNbO3", "face": "001", "first": "KNbO3", "second": "SrHfO3"}, "junction": "KNbO₃/SrHfO₃ on KNbO₃(001)", "structure": "perovskite", "substrate": "KNbO₃", "face": "(001)", "method": {"program": "dft", "version": "0.2.0 for most permittivities and relaxations of superlattices", "settings": "PAW at 520 eV. Each layer is relaxed in r²SCAN as a strained bulk crystal. Its band edges are those of a dielectric-dependent hybrid, which is PBE0 with its share of exact exchange set once to the inverse of the layer's electronic permittivity in r²SCAN. r²SCAN adds the shifts from a finer k-mesh and from spin–orbit coupling. The potentials at the atoms of an r²SCAN superlattice line up the two layers, whose middles are held while the interfaces relax, and the barriers are the mean of its two interfaces'."}, "check_against_measurements": {"summary": "The barrier for holes was compared with five measured junctions (Schafranek et al., 2011; Treske et al., 2015; Baniecki et al., 2017; Kim et al., 2019; Hoffmann et al., 2026), which are too few for a verdict. Two of the five are photoemission values that their authors think 0.3 and 0.4 eV too small, and two more junctions were left out since laboratories disagree. Its mean error was 0.58 eV in a value, more than the measured values' mean size of 0.34 eV, and 0.43 eV in a change between two junctions, which beats predicting no change (0.73 eV) only through one of the five. Two barriers calculated as 1.1 eV were measured as 0.16 and 0.30 eV, and one calculated as −0.54 eV as 0.15 eV. HSE06, which hadn't been chosen beforehand, did better on the same five, with 0.37 eV in a value and 0.16 eV in a change. The barrier for electrons did worse than predicting no change, with a mean error of 1.2 eV on six junctions, whose values were derived from valence offsets and gaps, or from tunnelling fits that their authors call underestimates (Kim et al., 2017 and 2019; Cho et al., 2021). Alloys and the gaps are unchecked.", "properties": {"barrier for holes": {"bar": "missed, with too few cases, an error in a change of 0.43 eV, against a bar of 0.35 and 0.73 for predicting no change, and an error in a value of 0.58 eV, against a bar of 0.17", "least_change_taken_as_resolved": "0.75 eV"}}, "failed": {"barrier for electrons": "an error in a change of 0.83 eV, against a bar of 0.13 and 0.27 for predicting no change"}}, "warnings": "An alloy is one small ordered cell, the interfaces are undoped, and the atoms don't vibrate. Whether a layer could be grown, or would relax its strain, separate or take another structure, is untested. Each bulk layer keeps a centre of inversion, so a ferroelectric is calculated unpolarised. The superlattice's free planes can polarise. In five junctions with a titanate, barring their moves in the plane changed the r²SCAN line-up by up to 0.05 eV. Relaxed in the DFT code's r²SCAN, eleven alloys' lattice constants lay from 0.1% below to 0.8% above the interpolated ones, so an alloy's strains can be out by that much. Two B cations in equal amounts are in rock-salt order, whose gap may be far from a random alloy's. The layers share an AO plane at one interface and a BO₂ plane at the other, and the barriers are the mean of the two. Those planes leave no charge even where the cations' valences differ, so any electron gas is left out.", "definitions": "The barrier for electrons is the second layer's conduction edge less the first's, and that for holes is the first's valence edge less the second's. Of the four methods, the last is the result, and the only one that the check against measurements speaks of. The substrate only sets the lattice in the plane. Strain is positive under tension, against a lattice that in an alloy is interpolated linearly between calculated ones.", "barriers_from_the_first_layer_into_the_second_eV": {"r²SCAN": {"electrons": 2.778, "holes": -0.038}, "HSE06": {"electrons": 2.917, "holes": 0.02}, "dielectric-dependent hybrid": {"electrons": 3.099, "holes": 0.423}, "that hybrid with spin–orbit coupling": {"electrons": 3.054, "holes": 0.375}}, "calculated_alignment": "straddling (type I)", "layers": [{"material": "KNbO₃", "is_an_ordered_model_of_an_alloy": false, "strains_along_the_cell_vectors_in_the_plane_percent": [0.0, 0.0], "principal_strains_in_the_plane_percent": [0.0, 0.0], "strain_along_the_growth_percent": 0.0, "mean_bonds_A": {"Nb–O": 1.998}, "mean_B_O_B_angles_degrees": {"in the plane": 180.0, "across the plane": 180.0}, "electronic_permittivity_r2scan": 5.73, "share_of_exact_exchange": 0.174, "orbitals_of_the_edges_r2scan": {"valence": {"O 2p": 1.0}, "conduction": {"Nb 4d": 1.0}}, "gap_eV": {"r²SCAN": 1.947, "HSE06": 2.828, "dielectric-dependent hybrid": 2.934, "that hybrid with spin–orbit coupling": 2.889}, "structure_before_relaxing_A": {"symbols": ["O", "O", "O", "O", "O", "O", "O", "O", "O", "O", "O", "O", "Nb", "Nb", "Nb", "Nb", "K", "K", "K", "K"], "cell": [[5.652, 0.0, 0.0], [0.0, 5.652, 0.0], [0.0, 0.0, 7.992]], "positions": [[1.2717, 1.5543, -0.199828], [4.0977, 1.2717, 0.199828], [1.5543, 4.3803, -0.199828], [4.3803, 4.0977, 0.199828], [0.28256, 0.0, 1.998], [2.54344, 2.826, 1.998], [1.2717, 1.5543, 4.195828], [4.0977, 1.2717, 3.796172], [1.5543, 4.3803, 4.195828], [4.3803, 4.0977, 3.796172], [-0.28256, 0.0, 5.994], [3.10856, 2.826, 5.994], [0.0, 0.0, 0.0], [2.826, 2.826, 0.0], [0.0, 0.0, 3.996], [2.826, 2.826, 3.996], [2.826, 0.0, 1.998], [0.0, 2.826, 1.998], [2.826, 0.0, 5.994], [0.0, 2.826, 5.994]]}, "structure_after_relaxing_A": {"symbols": ["O", "O", "O", "O", "O", "O", "O", "O", "O", "O", "O", "O", "Nb", "Nb", "Nb", "Nb", "K", "K", "K", "K"], "cell": [[5.652, 0.0, 0.0], [0.0, 5.652, 0.0], [0.0, 0.0, 7.992261]], "positions": [[1.413109, 1.412932, 7.992041], [4.239109, 1.413068, 0.00022], [1.412891, 4.238932, 7.992041], [4.238891, 4.239068, 0.00022], [-0.000508, -0.000347, 1.998065], [2.826508, 2.825653, 1.998065], [1.413109, 1.412932, 3.99635], [4.239109, 1.413068, 3.99591], [1.412891, 4.238932, 3.99635], [4.238891, 4.239068, 3.99591], [5.652508, 0.000347, 5.994196], [2.825492, 2.826347, 5.994196], [0.0, -0.0, 0.0], [2.826, 2.826, 0.0], [0.0, -0.0, 3.99613], [2.826, 2.826, 3.99613], [2.825328, -0.000307, 1.998065], [0.000672, 2.825693, 1.998065], [2.826672, 0.000307, 5.994196], [-0.000672, 2.826307, 5.994196]]}}, {"material": "SrHfO₃", "is_an_ordered_model_of_an_alloy": false, "strains_along_the_cell_vectors_in_the_plane_percent": [-2.21, -2.21], "principal_strains_in_the_plane_percent": [-2.21, -2.21], "strain_along_the_growth_percent": 2.28, "mean_bonds_A": {"Hf–O": 2.067}, "mean_B_O_B_angles_degrees": {"in the plane": 153.2, "across the plane": 175.6}, "electronic_permittivity_r2scan": 4.1, "share_of_exact_exchange": 0.244, "orbitals_of_the_edges_r2scan": {"valence": {"O 2p": 0.98, "Hf 5p": 0.008, "Hf 4f": 0.01}, "conduction": {"O 2p": 0.033, "Hf 5d": 0.961}}, "gap_eV": {"r²SCAN": 4.688, "HSE06": 5.766, "dielectric-dependent hybrid": 6.456, "that hybrid with spin–orbit coupling": 6.318}, "structure_before_relaxing_A": {"symbols": ["O", "O", "O", "O", "O", "O", "O", "O", "O", "O", "O", "O", "Hf", "Hf", "Hf", "Hf", "Sr", "Sr", "Sr", "Sr"], "cell": [[5.652, 0.0, 0.0], [0.0, 5.652, 0.0], [0.0, 0.0, 8.284571]], "positions": [[1.2717, 1.5543, -0.207118], [4.0977, 1.2717, 0.207118], [1.5543, 4.3803, -0.207118], [4.3803, 4.0977, 0.207118], [0.282595, 0.0, 2.071143], [2.543405, 2.826, 2.071143], [1.5543, 1.2717, 4.349404], [4.3803, 1.5543, 3.935167], [1.2717, 4.0977, 4.349404], [4.0977, 4.3803, 3.935167], [-0.282595, 0.0, 6.213429], [3.108595, 2.826, 6.213429], [0.0, 0.0, 0.0], [2.826, 2.826, 0.0], [0.0, 0.0, 4.142286], [2.826, 2.826, 4.142286], [2.826, 0.0, 2.071143], [0.0, 2.826, 2.071143], [2.826, 0.0, 6.213429], [0.0, 2.826, 6.213429]]}, "structure_after_relaxing_A": {"symbols": ["O", "O", "O", "O", "O", "O", "O", "O", "O", "O", "O", "O", "Hf", "Hf", "Hf", "Hf", "Sr", "Sr", "Sr", "Sr"], "cell": [[5.652, 0.0, 0.0], [0.0, 5.652, 0.0], [0.0, -0.012774, 8.3606]], "positions": [[1.078001, 1.73524, 8.310459], [3.904001, 1.077986, 0.050141], [1.747999, 4.56124, 8.310459], [4.573999, 3.903986, 0.050141], [0.08092, -0.003193, 2.09015], [2.74508, 2.822807, 2.09015], [1.747999, 1.071599, 4.230442], [4.573999, 1.741627, 4.130159], [1.078001, 3.897599, 4.230442], [3.904001, 4.567627, 4.130159], [5.57108, -0.00958, 6.27045], [2.90692, 2.81642, 6.27045], [0.0, 0.0, -0.0], [2.826, 2.826, 0.0], [0.0, -0.006387, 4.1803], [2.826, 2.819613, 4.1803], [2.808159, -0.003193, 2.09015], [0.017841, 2.822807, 2.09015], [2.843841, -0.00958, 6.27045], [-0.017841, 2.81642, 6.27045]]}}], "superlattice": {"thicknesses_A": {"KNbO₃": 22.0, "SrHfO₃": 27.2}, "atoms_held": [1, 3, 6, 8, 11, 14, 17, 20, 23, 26, 29, 31, 34, 36, 39, 42, 45, 48, 51, 53, 56, 59, 63, 66, 70, 73, 76, 79, 82, 85, 89, 92, 95, 98, 102, 105, 108, 111, 115, 118], "structure_before_relaxing_A": {"symbols": ["O", "O", "O", "O", "O", "O", "O", "O", "O", "O", "O", "O", "O", "O", "O", "O", "O", "O", "O", "O", "O", "O", "O", "O", "O", "O", "O", "O", "O", "O", "O", "O", "O", "Nb", "Nb", "Nb", "Nb", "Nb", "Nb", "Nb", "Nb", "Nb", "Nb", "Nb", "K", "K", "K", "K", "K", "K", "K", "K", "K", "K", "K", "O", "O", "O", "O", "O", "O", "O", "O", "O", "O", "O", "O", "O", "O", "O", "O", "O", "O", "O", "O", "O", "O", "O", "O", "O", "O", "O", "O", "O", "O", "O", "O", "O", "O", "O", "O", "O", "O", "O", "Hf", "Hf", "Hf", "Hf", "Hf", "Hf", "Hf", "Hf", "Hf", "Hf", "Hf", "Hf", "Hf", "Sr", "Sr", "Sr", "Sr", "Sr", "Sr", "Sr", "Sr", "Sr", "Sr", "Sr", "Sr", "Sr"], "cell": [[5.652, 0.0, 0.0], [0.0, 5.652, 0.0], [0.0, -0.041516, 49.150668]], "positions": [[1.413109, 1.371417, 49.150448], [1.413109, 1.412932, 7.992041], [1.413109, 1.412932, 15.984302], [4.239109, 1.413068, 7.992481], [4.239109, 1.413068, 15.984742], [1.412891, 4.197416, 49.150448], [1.412891, 4.238932, 7.992041], [1.412891, 4.238932, 15.984302], [4.238891, 4.239068, 7.992481], [4.238891, 4.239068, 15.984742], [5.651492, -0.000347, 1.998065], [5.651492, -0.000347, 9.990326], [5.651492, -0.000347, 17.982587], [2.826508, 2.825653, 1.998065], [2.826508, 2.825653, 9.990326], [2.826508, 2.825653, 17.982587], [1.413109, 1.412932, 3.99635], [1.413109, 1.412932, 11.988611], [1.413109, 1.412932, 19.980872], [4.239109, 1.413068, 3.99591], [4.239109, 1.413068, 11.988171], [4.239109, 1.413068, 19.980432], [1.412891, 4.238932, 3.99635], [1.412891, 4.238932, 11.988611], [1.412891, 4.238932, 19.980872], [4.238891, 4.239068, 3.99591], [4.238891, 4.239068, 11.988171], [4.238891, 4.239068, 19.980432], [0.000508, 0.000347, 5.994196], [0.000508, 0.000347, 13.986457], [2.825492, 2.826347, 5.994196], [2.825492, 2.826347, 13.986457], [2.825492, 2.826347, 21.978718], [-0.0, -0.0, 0.0], [-0.0, -0.0, 7.992261], [-0.0, -0.0, 15.984522], [2.826, 2.826, 7.992261], [2.826, 2.826, 15.984522], [-0.0, -0.0, 3.99613], [-0.0, -0.0, 11.988391], [-0.0, -0.0, 19.980652], [2.826, 2.826, 3.99613], [2.826, 2.826, 11.988391], [2.826, 2.826, 19.980652], [2.825328, -0.000307, 1.998065], [2.825328, -0.000307, 9.990326], [2.825328, -0.000307, 17.982587], [0.000672, 2.825693, 1.998065], [0.000672, 2.825693, 9.990326], [0.000672, 2.825693, 17.982587], [2.826672, 0.000307, 5.994196], [2.826672, 0.000307, 13.986457], [5.651328, 2.826307, 5.994196], [5.651328, 2.826307, 13.986457], [5.651328, 2.826307, 21.978718], [1.078001, 1.74482, 24.018727], [1.078001, 1.732046, 32.379327], [1.078001, 1.719272, 40.739927], [3.904001, 1.074792, 24.119009], [3.904001, 1.062018, 32.479609], [3.904001, 1.049244, 40.840209], [3.904001, 1.077986, 0.050141], [1.747999, 4.57082, 24.018727], [1.747999, 4.558046, 32.379327], [1.747999, 4.545272, 40.739927], [4.573999, 3.900792, 24.119009], [4.573999, 3.888018, 32.479609], [4.573999, 3.875244, 40.840209], [4.573999, 3.903986, 0.050141], [0.08092, -0.006387, 26.159018], [0.08092, -0.019161, 34.519618], [0.08092, -0.031935, 42.880218], [2.74508, 2.819613, 26.159018], [2.74508, 2.806839, 34.519618], [2.74508, 2.794065, 42.880218], [1.747999, 1.068405, 28.29931], [1.747999, 1.055631, 36.65991], [1.747999, 1.042857, 45.02051], [4.573999, 1.738433, 28.199027], [4.573999, 1.725659, 36.559627], [4.573999, 1.712885, 44.920227], [1.078001, 3.894405, 28.29931], [1.078001, 3.881631, 36.65991], [1.078001, 3.868857, 45.02051], [3.904001, 4.564433, 28.199027], [3.904001, 4.551659, 36.559627], [3.904001, 4.538885, 44.920227], [5.57108, 0.0, 21.978718], [5.57108, -0.012774, 30.339318], [5.57108, -0.025548, 38.699918], [5.57108, -0.038322, 47.060518], [2.90692, 2.813226, 30.339318], [2.90692, 2.800452, 38.699918], [2.90692, 2.787678, 47.060518], [-0.0, -0.003194, 24.068868], [-0.0, -0.015968, 32.429468], [-0.0, -0.028742, 40.790068], [2.826, 2.822806, 24.068868], [2.826, 2.810032, 32.429468], [2.826, 2.797258, 40.790068], [2.826, 2.826, -0.0], [-0.0, -0.009581, 28.249168], [-0.0, -0.022355, 36.609768], [-0.0, -0.035129, 44.970368], [2.826, 2.816419, 28.249168], [2.826, 2.803645, 36.609768], [2.826, 2.790871, 44.970368], [2.808159, -0.006387, 26.159018], [2.808159, -0.019161, 34.519618], [2.808159, -0.031935, 42.880218], [0.017841, 2.819613, 26.159018], [0.017841, 2.806839, 34.519618], [0.017841, 2.794065, 42.880218], [2.843841, 0.0, 21.978718], [2.843841, -0.012774, 30.339318], [2.843841, -0.025548, 38.699918], [2.843841, -0.038322, 47.060518], [5.634159, 2.813226, 30.339318], [5.634159, 2.800452, 38.699918], [5.634159, 2.787678, 47.060518]]}, "structure_after_relaxing_A": {"symbols": ["O", "O", "O", "O", "O", "O", "O", "O", "O", "O", "O", "O", "O", "O", "O", "O", "O", "O", "O", "O", "O", "O", "O", "O", "O", "O", "O", "O", "O", "O", "O", "O", "O", "Nb", "Nb", "Nb", "Nb", "Nb", "Nb", "Nb", "Nb", "Nb", "Nb", "Nb", "K", "K", "K", "K", "K", "K", "K", "K", "K", "K", "K", "O", "O", "O", "O", "O", "O", "O", "O", "O", "O", "O", "O", "O", "O", "O", "O", "O", "O", "O", "O", "O", "O", "O", "O", "O", "O", "O", "O", "O", "O", "O", "O", "O", "O", "O", "O", "O", "O", "O", "Hf", "Hf", "Hf", "Hf", "Hf", "Hf", "Hf", "Hf", "Hf", "Hf", "Hf", "Hf", "Hf", "Sr", "Sr", "Sr", "Sr", "Sr", "Sr", "Sr", "Sr", "Sr", "Sr", "Sr", "Sr", "Sr"], "cell": [[5.652, 0.0, 0.0], [0.0, 5.652, 0.0], [0.0, -0.041516, 49.150668]], "positions": [[1.245117, 1.47472, 48.977899], [1.413109, 1.412932, 7.992041], [1.45057, 1.41235, 15.986787], [4.239109, 1.413068, 7.992481], [4.278262, 1.413622, 15.989392], [1.51229, 4.365163, 48.963926], [1.412891, 4.238932, 7.992041], [1.451673, 4.240065, 15.983231], [4.238891, 4.239068, 7.992481], [4.278598, 4.23681, 15.987037], [5.672882, -0.002407, 1.956795], [5.651492, -0.000347, 9.990326], [5.661902, -0.006972, 17.983577], [2.839811, 2.832781, 2.041527], [2.826508, 2.825653, 9.990326], [2.825695, 2.829206, 17.98204], [1.443853, 1.40638, 3.999612], [1.413109, 1.412932, 11.988611], [1.425934, 1.376913, 20.015905], [4.2805, 1.409611, 3.990842], [4.239109, 1.413068, 11.988171], [4.212564, 1.40621, 19.978254], [1.437478, 4.240811, 4.002736], [1.412891, 4.238932, 11.988611], [1.389957, 4.23519, 20.018897], [4.275012, 4.248643, 3.993374], [4.238891, 4.239068, 11.988171], [4.171621, 4.282173, 20.008415], [0.008591, 0.000736, 5.989962], [0.000508, 0.000347, 13.986457], [2.844877, 2.826142, 6.006556], [2.825492, 2.826347, 13.986457], [2.837327, 2.794653, 21.937411], [-0.008842, 0.001176, -0.013373], [0.0, 0.0, 7.992261], [-0.11281, -0.001092, 15.985211], [2.826, 2.826, 7.992261], [2.712164, 2.82579, 15.985125], [-0.119607, 0.000538, 4.012116], [0.0, 0.0, 11.988391], [0.101339, 0.000287, 19.994127], [2.698089, 2.827014, 3.981009], [2.826, 2.826, 11.988391], [2.929682, 2.827312, 19.993411], [2.79472, 0.001805, 1.998627], [2.825328, -0.000307, 9.990326], [2.823237, 6.8e-05, 17.965585], [-0.036163, 2.823712, 1.997328], [0.000672, 2.825693, 9.990326], [-0.000219, 2.825234, 17.982484], [2.798608, 3.6e-05, 6.006991], [2.826672, 0.000307, 13.986457], [5.623475, 2.826686, 6.006922], [5.651328, 2.826307, 13.986457], [5.688761, 2.834246, 22.031967], [1.14476, 1.688253, 24.174804], [1.078001, 1.732046, 32.379327], [1.079698, 1.717418, 40.744634], [3.936572, 1.10265, 24.072038], [3.904001, 1.062018, 32.479609], [3.904332, 1.048472, 40.838306], [4.130954, 1.241809, -0.133202], [1.745656, 4.563898, 23.973548], [1.747999, 4.558046, 32.379327], [1.747988, 4.544772, 40.74074], [4.515117, 3.970215, 24.192298], [4.573999, 3.888018, 32.479609], [4.57613, 3.873522, 40.834002], [4.409851, 4.134988, -0.14807], [0.06866, -0.041712, 26.166309], [0.08092, -0.019161, 34.519618], [0.067295, -0.036597, 42.880937], [2.771631, 2.85125, 26.166577], [2.74508, 2.806839, 34.519618], [2.757617, 2.804155, 42.875198], [1.749329, 1.073131, 28.28052], [1.747999, 1.055631, 36.65991], [1.754601, 1.035391, 44.997285], [4.576073, 1.739536, 28.198564], [4.573999, 1.725659, 36.559627], [4.577965, 1.714131, 44.926383], [1.080251, 3.895595, 28.31446], [1.078001, 3.881631, 36.65991], [1.07238, 3.863041, 45.010177], [3.902631, 4.571899, 28.220384], [3.904001, 4.551659, 36.559627], [3.903173, 4.541418, 44.93921], [5.592988, 0.008377, 21.935925], [5.58014, -0.003038, 30.341966], [5.57108, -0.025548, 38.699918], [5.611137, -0.0217, 47.062311], [2.908196, 2.802527, 30.34209], [2.90692, 2.800452, 38.699918], [2.875524, 2.782685, 47.037909], [0.017097, -0.001289, 24.095957], [0.0, -0.015968, 32.429468], [-0.000112, -0.030177, 40.788272], [2.831058, 2.828689, 24.096532], [2.826, 2.810032, 32.429468], [2.827416, 2.796764, 40.786598], [2.820198, 2.828257, -0.03527], [0.002451, -0.008418, 28.253828], [0.0, -0.022355, 36.609768], [0.002442, -0.036558, 44.968475], [2.8293, 2.822116, 28.25393], [2.826, 2.803645, 36.609768], [2.825703, 2.789071, 44.96202], [2.82379, -0.002952, 26.134515], [2.808159, -0.019161, 34.519618], [2.813676, -0.037631, 42.877674], [0.01529, 2.832244, 26.171589], [0.017841, 2.806839, 34.519618], [0.016592, 2.791623, 42.877027], [2.894446, 0.010814, 22.017763], [2.83949, -0.00595, 30.336315], [2.843841, -0.025548, 38.699918], [2.830758, -0.041889, 47.06253], [5.633399, 2.812647, 30.341668], [5.634159, 2.800452, 38.699918], [5.639823, 2.78014, 47.062778]]}}, "run_times": ["r²SCAN relaxation of a strained layer in the DFT code, 4 runs (20 atoms): 16 to 55 s each on 16 vCPUs (AMD EPYC, Intel Xeon).", "r²SCAN bands and permittivity of a strained layer in the DFT code, 2 runs (20 atoms): 78 to 158 s each on 16 vCPUs (AMD EPYC, Intel Xeon).", "r²SCAN, HSE06, dielectric-dependent hybrid and spin–orbit levels of a strained layer in the DFT code, 2 runs (20 atoms): 92 to 153 s each on 16 vCPUs (AMD EPYC).", "r²SCAN relaxation of the superlattice (120 atoms): 300 s on 16 vCPUs (AMD EPYC)."]}